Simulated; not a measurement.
{"formula": "BaNiF4", "space_group": "Cmc2_1", "property": "shifts of the vibrations at Γ with pressure", "method": {"name": "harmonic modes at Γ, from force constants by displacements in r²SCAN+U, in cells with 2% less and more volume, with the shape and atoms relaxed, in the same magnetic order", "program": "The DFT code, with our own scripts for the modes and their slopes", "known_error": "We haven't tested a magnet's slopes against measurement, but in 14 insulators without moments, half of 62 measured slopes, all under 10 cm⁻¹ per GPa, were met within 0.4."}, "notes": ["A Grüneisen parameter is −d ln ν/d ln V, and a slope is that times the frequency over the bulk modulus, both at zero pressure and 0 K.", "In our tests, two codes' Grüneisen parameters differed by up to 0.15 for lines above 170 cm⁻¹, and mostly by up to 0.4 for those from 90 to 150, and none under 90 was compared. For a line near 90 cm⁻¹ that pressure softens fast, they were −5.9 and −4.4.", "Polar modes are taken at their transverse frequencies.", "The magnetic order lowers the symmetry, and so splits some lines. Their means are given.", "The remaining notes are on the crystal's structure and ground state.", "In our tests on five chlorides and bromides, the gap in r²SCAN with a U was up to 1.5 eV too narrow. We have tested no fluoride, whose gap may be several eV too narrow.", "r²SCAN+U can choose the wrong magnetic order, or give one to a crystal that really has none."], "structure": {"cell": {"a": 4.171, "b": 14.468, "c": 5.801}, "sites": [["Ba", "4a", 0, 0.1453, 0], ["Ni", "4a", 0, 0.4117, 0.0376], ["F", "4a", 0, 0.0803, 0.542], ["F", "4a", 0, 0.3014, 0.2375], ["F", "4a", 0, 0.3318, 0.7663], ["F", "4a", 0, 0.4739, 0.3517]], "relaxed_in": "r²SCAN+U (U = 2.4 eV on Ni)", "starting_structure": "a measured one from the Crystallography Open Database"}, "values": {"highest_mode_slope_cm-1_per_GPa": 12.3, "highest_mode_gruneisen_parameter": 1.43, "least_gruneisen_parameter_of_modes_from_50_cm-1": 0.11, "modes": [{"frequency_cm-1": 52, "symmetry": "B2", "allowed_in": "Raman and infrared", "gruneisen_parameter": 4.4, "slope_cm-1_per_GPa": 3.9, "kinetic_energy_and_motion": "Ba 60%, F 30%"}, {"frequency_cm-1": 76, "symmetry": "A1", "allowed_in": "Raman and infrared", "gruneisen_parameter": 0.2, "slope_cm-1_per_GPa": 0.2, "kinetic_energy_and_motion": "Ba 76%, F 16%"}, {"frequency_cm-1": 81, "symmetry": "A2", "allowed_in": "Raman", "gruneisen_parameter": 1.4, "slope_cm-1_per_GPa": 1.9, "kinetic_energy_and_motion": "Ba 82%"}, {"frequency_cm-1": 93, "symmetry": "A1", "allowed_in": "Raman and infrared", "gruneisen_parameter": 1.5, "slope_cm-1_per_GPa": 2.3, "kinetic_energy_and_motion": "F 60%, Ba 30%"}, {"frequency_cm-1": 100, "symmetry": "B2", "allowed_in": "Raman and infrared", "gruneisen_parameter": 1.1, "slope_cm-1_per_GPa": 1.9, "kinetic_energy_and_motion": "Ba 45%, F 34%, Ni 21%"}, {"frequency_cm-1": 117, "symmetry": "B1", "allowed_in": "Raman and infrared", "gruneisen_parameter": 0.8, "slope_cm-1_per_GPa": 1.6, "kinetic_energy_and_motion": "Ba 38%, Ni 34%, F 29%"}, {"frequency_cm-1": 143, "symmetry": "A2", "allowed_in": "Raman", "gruneisen_parameter": 0.4, "slope_cm-1_per_GPa": 1.1, "kinetic_energy_and_motion": "Ni 73%"}, {"frequency_cm-1": 145, "symmetry": "A1", "allowed_in": "Raman and infrared", "gruneisen_parameter": 1.0, "slope_cm-1_per_GPa": 2.4, "kinetic_energy_and_motion": "F 43%, Ba 29%, Ni 28%"}, {"frequency_cm-1": 156, "symmetry": "B2", "allowed_in": "Raman and infrared", "gruneisen_parameter": 1.0, "slope_cm-1_per_GPa": 2.6, "kinetic_energy_and_motion": "F 57%, Ba 32%"}, {"frequency_cm-1": 169, "symmetry": "A1", "allowed_in": "Raman and infrared", "gruneisen_parameter": 0.8, "slope_cm-1_per_GPa": 2.4, "kinetic_energy_and_motion": "F 94%"}, {"frequency_cm-1": 187, "symmetry": "B2", "allowed_in": "Raman and infrared", "gruneisen_parameter": 1.43, "slope_cm-1_per_GPa": 4.5, "kinetic_energy_and_motion": "F 88%"}, {"frequency_cm-1": 196, "symmetry": "A2", "allowed_in": "Raman", "gruneisen_parameter": 0.37, "slope_cm-1_per_GPa": 1.2, "kinetic_energy_and_motion": "F 98%"}, {"frequency_cm-1": 197, "symmetry": "B1", "allowed_in": "Raman and infrared", "gruneisen_parameter": 0.6, "slope_cm-1_per_GPa": 2.0, "kinetic_energy_and_motion": "F 83%"}, {"frequency_cm-1": 201, "symmetry": "B2", "allowed_in": "Raman and infrared", "gruneisen_parameter": 0.97, "slope_cm-1_per_GPa": 3.3, "kinetic_energy_and_motion": "F 86%"}, {"frequency_cm-1": 203, "symmetry": "A1", "allowed_in": "Raman and infrared", "gruneisen_parameter": 0.68, "slope_cm-1_per_GPa": 2.3, "kinetic_energy_and_motion": "F 93%"}, {"frequency_cm-1": 213, "symmetry": "A2", "allowed_in": "Raman", "gruneisen_parameter": 0.66, "slope_cm-1_per_GPa": 2.4, "kinetic_energy_and_motion": "F 97%"}, {"frequency_cm-1": 230, "symmetry": "B1", "allowed_in": "Raman and infrared", "gruneisen_parameter": 0.56, "slope_cm-1_per_GPa": 2.2, "kinetic_energy_and_motion": "F 69%, Ni 27%"}, {"frequency_cm-1": 231, "symmetry": "A1", "allowed_in": "Raman and infrared", "gruneisen_parameter": 0.75, "slope_cm-1_per_GPa": 3.0, "kinetic_energy_and_motion": "F 78%, Ni 21%"}, {"frequency_cm-1": 250, "symmetry": "B2", "allowed_in": "Raman and infrared", "gruneisen_parameter": 0.31, "slope_cm-1_per_GPa": 1.3, "kinetic_energy_and_motion": "F 72%, Ni 28%"}, {"frequency_cm-1": 256, "symmetry": "B2", "allowed_in": "Raman and infrared", "gruneisen_parameter": 0.11, "slope_cm-1_per_GPa": 0.5, "kinetic_energy_and_motion": "F 82%, Ni 17%"}, {"frequency_cm-1": 261, "symmetry": "A1", "allowed_in": "Raman and infrared", "gruneisen_parameter": 0.58, "slope_cm-1_per_GPa": 2.6, "kinetic_energy_and_motion": "F 58%, Ni 36%"}, {"frequency_cm-1": 269, "symmetry": "A2", "allowed_in": "Raman", "gruneisen_parameter": 1.81, "slope_cm-1_per_GPa": 8.3, "kinetic_energy_and_motion": "F 89%"}, {"frequency_cm-1": 269, "symmetry": "B1", "allowed_in": "Raman and infrared", "gruneisen_parameter": 1.79, "slope_cm-1_per_GPa": 8.2, "kinetic_energy_and_motion": "F 97%"}, {"frequency_cm-1": 297, "symmetry": "A1", "allowed_in": "Raman and infrared", "gruneisen_parameter": 0.76, "slope_cm-1_per_GPa": 3.8, "kinetic_energy_and_motion": "F 79%, Ni 20%"}, {"frequency_cm-1": 326, "symmetry": "B2", "allowed_in": "Raman and infrared", "gruneisen_parameter": 1.04, "slope_cm-1_per_GPa": 5.8, "kinetic_energy_and_motion": "F 80%, Ni 19%"}, {"frequency_cm-1": 335, "symmetry": "A2", "allowed_in": "Raman", "gruneisen_parameter": 1.22, "slope_cm-1_per_GPa": 6.9, "kinetic_energy_and_motion": "F 92%; stretches Ni–F"}, {"frequency_cm-1": 343, "symmetry": "B1", "allowed_in": "Raman and infrared", "gruneisen_parameter": 1.15, "slope_cm-1_per_GPa": 6.7, "kinetic_energy_and_motion": "F 94%; stretches Ni–F"}, {"frequency_cm-1": 350, "symmetry": "A1", "allowed_in": "Raman and infrared", "gruneisen_parameter": 1.47, "slope_cm-1_per_GPa": 8.7, "kinetic_energy_and_motion": "F 91%; stretches Ni–F"}, {"frequency_cm-1": 405, "symmetry": "B2", "allowed_in": "Raman and infrared", "gruneisen_parameter": 1.5, "slope_cm-1_per_GPa": 10.3, "kinetic_energy_and_motion": "F 67%, Ni 32%; stretches Ni–F"}, {"frequency_cm-1": 428, "symmetry": "B2", "allowed_in": "Raman and infrared", "gruneisen_parameter": 1.24, "slope_cm-1_per_GPa": 9.0, "kinetic_energy_and_motion": "F 81%, Ni 19%; stretches Ni–F"}, {"frequency_cm-1": 454, "symmetry": "A1", "allowed_in": "Raman and infrared", "gruneisen_parameter": 1.23, "slope_cm-1_per_GPa": 9.5, "kinetic_energy_and_motion": "F 80%, Ni 20%; stretches Ni–F"}, {"frequency_cm-1": 465, "symmetry": "A1", "allowed_in": "Raman and infrared", "gruneisen_parameter": 1.62, "slope_cm-1_per_GPa": 12.8, "kinetic_energy_and_motion": "F 80%, Ni 20%; stretches Ni–F"}, {"frequency_cm-1": 508, "symmetry": "B2", "allowed_in": "Raman and infrared", "gruneisen_parameter": 1.43, "slope_cm-1_per_GPa": 12.3, "kinetic_energy_and_motion": "F 95%; stretches Ni–F"}], "bulk_modulus_GPa": 59, "percent_change_of_axes_for_1_percent_of_volume": {"a": 0.11, "b": 0.55, "c": 0.34}}, "ground_state": {"method": "r²SCAN+U", "program": "dft", "energy_above_hull_meV_per_atom": 2, "magnetic_order": "antiferromagnetic"}, "notes_on_the_results": {"notes": ["A separate calculation of its harmonic spectrum, by frozen waves, found no imaginary mode at its own wavevectors."]}, "run_times": {"this_property": ["r²SCAN+U relaxation in a fixed cell, 7 runs (24 atoms, 120 k-points, spin-polarised): from 48 s (2 steps) to 77 s (5 steps) on 16 vCPUs (AMD EPYC), summing to 7.7 min.", "r²SCAN+U finite-difference Γ-point phonons with their ground state, 3 runs (24 atoms, 24 k-points, spin-polarised): 5.5 to 6.0 min each on 16 vCPUs (AMD EPYC), summing to 17 min.", "Together these used 6.7 vCPU-hours."]}}